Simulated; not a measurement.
{"formula": "BiF3", "space_group": "Pnma", "property": "Seebeck coefficient against doping and temperature", "of": {"carriers": "electrons"}, "method": {"name": "Boltzmann equation at a constant relaxation time, on HSE06's bands with spin–orbit coupling, as our own script fitted them to its levels and r²SCAN's", "program": "The DFT code and BoltzTraP2 26.3.1"}, "notes": ["BoltzTraP2 interpolated the bands from 208 k-points that symmetry leaves distinct, and misses further points near the edges by about 1 meV.", "Each mass is that of one parabolic band with as many electrons and the same conductivity or Seebeck coefficient.", "The values without an axis are for grains of all orientations side by side.", "While one sign of carrier conducts, the coefficient depends on how the relaxation time changes with energy, and not on its length. The second set of values has scattering in proportion to the density of states, which in doped crystals missed measurements by more, nearly always falling short, and sometimes had the wrong sign.", "Doping only moves the Fermi level in the static crystal's bands, which is crude at 10²¹ per cm³. Phonon drag and polarons are left out, and whether the crystal can be so doped or so heated isn't calculated.", "The remaining notes are on the crystal's structure and ground state.", "Without spin–orbit coupling, the gap in r²SCAN of a compound of Pb, Bi or Po can be far wider than the real one, as it is in PbTe and Bi₂Te₃.", "With spin–orbit coupling a gap in r²SCAN is usually too narrow, so it needn't be nearer the real one than the gap without."], "caution": "Some of these results are doubtful; see the notes after them.", "values": {"net_doping_per_cm3": [1e+18, 1e+19, 1e+20, 1e+21], "seebeck_coefficient_microvolt_per_K": {"300 K": [-689, -491, -295, -118], "600 K": [-767, -569, -371, -179], "900 K": [-803, -605, -406, -210]}, "seebeck_coefficient_with_scattering_by_density_of_states_microvolt_per_K": {"300 K": [-630, -432, -240, -84], "600 K": [-732, -534, -337, -156], "900 K": [-784, -586, -388, -198]}, "seebeck_coefficient_by_axis_microvolt_per_K": {"a": {"300 K": [-708, -509, -314, -132], "600 K": [-776, -577, -379, -182], "900 K": [-804, -606, -407, -208]}, "b": {"300 K": [-668, -470, -273, -90], "600 K": [-745, -547, -349, -160], "900 K": [-788, -589, -391, -197]}, "c": {"300 K": [-692, -494, -299, -127], "600 K": [-779, -581, -384, -193], "900 K": [-816, -618, -420, -223]}}, "conductivity_over_relaxation_time_1e18_per_ohm_m_s": {"300 K": [0.013, 0.13, 1.2, 10], "600 K": [0.0096, 0.096, 0.95, 8.7], "900 K": [0.0081, 0.081, 0.8, 7.5]}, "conductivity_over_relaxation_time_by_axis_1e18_per_ohm_m_s": {"a": {"300 K": [0.014, 0.14, 1.4, 13], "600 K": [0.012, 0.12, 1.2, 12], "900 K": [0.011, 0.11, 1.1, 10]}, "b": {"300 K": [0.014, 0.14, 1.3, 9.4], "600 K": [0.0087, 0.087, 0.85, 7.2], "900 K": [0.0067, 0.067, 0.66, 6.0]}, "c": {"300 K": [0.0095, 0.095, 0.93, 7.9], "600 K": [0.0077, 0.077, 0.76, 7.2], "900 K": [0.0069, 0.069, 0.69, 6.6]}}, "fermi_level_above_the_conduction_band_bottom_eV": {"300 K": [-0.15, -0.09, -0.02, 0.06], "600 K": [-0.35, -0.23, -0.11, 0.02], "900 K": [-0.57, -0.39, -0.21, -0.02]}, "conductivity_mass_in_electron_masses": {"300 K": [2.2, 2.2, 2.3, 2.7], "600 K": [2.9, 2.9, 3.0, 3.3], "900 K": [3.5, 3.5, 3.5, 3.7]}, "seebeck_mass_in_electron_masses": {"300 K": [4.6, 4.6, 4.5, 4.4], "600 K": [4.2, 4.2, 4.2, 4.0], "900 K": [3.7, 3.7, 3.6, 3.5]}, "highest_power_factor_over_relaxation_time_1e10_W_per_m_K2_s": {"300 K": 16, "600 K": 28, "900 K": 33}, "doping_at_that_power_factor_per_cm3": {"300 K": 5e+20, "600 K": 1e+21, "900 K": 1e+21}, "seebeck_coefficient_at_that_power_factor_microvolt_per_K": {"300 K": -167, "600 K": -179, "900 K": -210}, "gap_of_these_bands_eV": 5.03}, "structure": {"cell": {"a": 6.554, "b": 7.05, "c": 4.814}, "sites": [["Bi", "4c", 0.1373, 0.25, 0.0358], ["F", "4c", 0.4633, 0.25, 0.8759], ["F", "8d", 0.1641, 0.5593, 0.8592]], "relaxed_in": "r²SCAN", "starting_structure": "a calculated one from the Materials Project"}, "ground_state": {"method": "r²SCAN", "program": "dft", "energy_above_hull_meV_per_atom": 0, "magnetic_order": "none"}, "notes_on_the_results": {"notes": ["The bands are r²SCAN's, corrected by a fit to HSE06's own levels at 39 k-points. Near the edges the fit misses a point that is left out of it by about 2 meV, on average.", "The bands have a gap of 5.03 eV, against a gap of 4.22 eV in r²SCAN with spin–orbit coupling.", "Within 0.3 eV of their bottom, the conduction bands have minima at a point near k = (0, 0.27, 0.21) (4 valleys), at the zone-boundary point k = (0, 0.5, 0.5) (one valley, 0.12 eV higher) and at Γ (one valley, 0.28 eV higher). Here k is in the reciprocal axes of the conventional cell. Valleys with a barrier of under 15 meV between them count as one.", "The highest power factor is sought among the dopings of 10¹⁷ to 10²¹ per cm³ that give the coefficient the carriers' own sign, and leave the Fermi level within 0.5 eV of the gap. At 600 and 900 K it is still rising at one of those limits."], "on_the_method": {"known_error": "In our only tests with gaps over 1 eV in r²SCAN, on three oxides and TiCoSb, whose gaps reach 2.2 eV, it fell short of all 14 measured coefficients, typically by a third."}}, "run_times": {"this_property": ["r²SCAN+SOC single point with band energies, 4 runs (16 atoms, 48 k-points): from 12 s (bands at 9 k-points) to 64 s (bands at 101 k-points) on 16 vCPUs, summing to 2.2 min.", "Gaussian-process model of a hybrid's correction to the bands, 3 runs: 1 s each on 4 vCPUs (AMD EPYC), summing to 3 s.", "HSE06+SOC single point with band energies, 2 runs (16 atoms, 16 k-points, light settings): 1.7 min (bands at 12 k-points) and 3.3 min (bands at 18 k-points) on 16 vCPUs (AMD EPYC).", "BoltzTraP2, band interpolation and Boltzmann transport (16 atoms, 8 bands, 208 irreducible k-points): 4 s on 4 vCPUs (AMD EPYC).", "BoltzTraP2, band interpolation and search for valleys (16 atoms, 8 bands, 208 irreducible k-points): 2 s on 4 vCPUs (AMD EPYC).", "Together these used 1.9 vCPU-hours."]}}